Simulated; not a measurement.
{"property": "adsorption energy", "adsorbate": "Co(CO)3(NO)", "adsorbate_name": "tricarbonyl(nitrosyl)cobalt", "adsorbate_formula": "C3CoNO4", "surface": "Ru(0001), with a quarter layer of O in hcp hollows (2×2)", "series": ["Adsorption of compounds of Co on Ru(0001), with a quarter layer of O in hcp hollows (2×2), changing the ligands", "Adsorption of Co(CO)3(NO) on the metals, nitrides and oxides that meet in selective deposition, changing the surface", "Adsorption of Co(CO)3(NO) on Ru(0001), changing how the surface is ended"], "definition": "The energy of the slab with one adsorbate, less those of the relaxed clean slab and the free adsorbate, so that a negative one means binding. It has no zero-point, thermal or spin–orbit term.", "method": "Plane-wave PAW DFT, with a dipole correction and Gaussian smearing of 0.2 eV, extrapolated to none. r²SCAN+rVV10 relaxed the slabs at a cutoff of 570 eV with a shifted 2×2 mesh, and their energies are single points with a shifted 3×3 mesh. rev-vdW-DF2 and vdW-DF2 each relaxed the lowest structure and its references again, with no search of its own (so a looser form may be lower in it) and with the slab scaled to its own lattice, at 510 eV (570 for vdW-DF2). The free adsorbate is in a box, at Γ with 0.01 eV of smearing, relaxed from a conformer that the learned potential OrbMol chose. The DFT code's cutoffs are the middle of a smooth edge, and its single points have its search for lower electronic states. The slab's runs have no spin, and that with the adsorbate was tested for a magnetic state.", "slab": "The slab was cut from the bulk crystal, with 4 atomic layers. The lowest 2 are held at the bulk's places. Its cell has 64 Ru and 4 O, and one adsorbate on one side, which is 0.99 per nm².", "search": "The learned potential PET-MAD with D3 and another learned potential proposed poses from 240 starts and 48 further moves. DFT took a few steps in 10 trials, and went on to relax 3. The search was for the whole molecule, and didn't look for its reactions, whose products may lie much lower. Starts were put in contact, so a barrier may lie between the gas and a structure here.", "known_errors": "This sort of face wasn't checked against measurements. On others r²SCAN+rVV10 mostly bound small adsorbates too strongly, with mean errors of 23% for atoms, radicals and CO on bare metals, 31% for other molecules there and 41% on bare conducting compounds. Against the RPA on its own structures, on Cu, Ru, Mo and TiN, r²SCAN+rVV10 bound molecules more strongly by 0.42 eV on average (44%, in 38 cases), and atoms and radicals by 0.45 eV (12%, in 17). rev-vdW-DF2 did so by 21% and 13%. In 70 random cases, two searches that were at least as thorough as this one differed by over 0.05 eV in five (by up to 1.2 eV, or about 50%), and in a sixth only one of them found a minimum with the molecule whole. So a lower structure is missed in a few per cent or more. In 25 cases, 1.3 to 2 times the area moved the energy by 0.02 eV on average (1%), and 0.19 at most. On ten metallic faces two more held layers moved CO's and O's energies by 0.06 eV on average (2%), and by 0.13 at most.", "adsorption_energy_eV": {"r²SCAN+rVV10": -3.55, "rev-vdW-DF2": -3.1, "vdW-DF2": -0.59}, "agreement": "The 3 functionals agree on the sign. They span 2.96 eV, or 83% of r²SCAN+rVV10's value.", "log10_of_the_desorption_rate_per_s": {"about": "Only an estimate, which takes the binding energy for the barrier. Its prefactor of 1e16 per second is assumed, and could be off by two or three powers of ten. Each 0.1 eV of error in the energy is about another, and r²SCAN+rVV10 mostly binds too strongly, so the true rate is probably higher, and may lie outside the range. A reaction may come first.", "150 °C": {"r²SCAN+rVV10": -26, "range_over_the_functionals": [-26, 9]}, "300 °C": {"r²SCAN+rVV10": -15, "range_over_the_functionals": [-15, 11]}}, "in_r²SCAN+rVV10": {"geometry": {"about": "A bond here is a distance within 0.4 Å of the sum of two covalent radii, or 0.3 Å with H.", "binding": "Its Co is bonded to 3 Ru of the surface; 3 of its C are each bonded to 3 Ru of the surface; 3 of its O are each bonded to 1 Ru of the surface.", "bonds_to_the_surface": {"adsorbate Co (which had bonds to 3 C and 1 N) to surface Ru (which had 1 O among its neighbours)": {"ang": [2.6, 2.6, 2.6], "bond_index_ICOBI": [0.16, 0.16, 0.16]}, "adsorbate C (which had bonds to 1 Co and 1 O) to surface Ru": {"ang": [2.16, 2.17, 2.17], "bond_index_ICOBI": [0.32, 0.31, 0.31]}, "adsorbate C (which had bonds to 1 Co and 1 O) to surface Ru (which had 1 O among its neighbours)": {"ang": [2.17, 2.17, 2.17, 2.17, 2.17, 2.17], "bond_index_ICOBI": [0.42, 0.42, 0.42, 0.42, 0.42, 0.41]}, "adsorbate O (which had bonds to 1 C) to surface Ru": {"ang": [2.18, 2.18, 2.18], "bond_index_ICOBI": [0.27, 0.27, 0.27]}}, "height_of_its_lowest_C_over_the_outermost_O_ang": 0.39, "its_most_changed_bonds_free_and_adsorbed_ang": {"C–O": [[1.141, 1.234], [1.141, 1.233], [1.141, 1.233]], "Co–C": [[1.782, 1.867], [1.782, 1.866], [1.782, 1.866]], "Co–N": [[1.637, 1.626]]}, "largest_move_in_the_slab_but_for_H_ang": {"O": 0.24}, "shortest_distance_to_its_periodic_images_ang": 5.83}, "parts_of_the_energy_eV": {"straining_the_slab": 0.89, "straining_the_adsorbate": 2.58, "between_its_periodic_images_without_the_slab": 0.0, "joining_the_two_in_those_shapes": -7.02}, "rVV10's_term_within_the_whole_eV": -0.9, "bader_charges_e": {"net_on_the_adsorbate's_atoms": -1.37, "at_its_closest_bonds_before_and_after": {"adsorbate Co (which had bonds to 3 C and 1 N)": [0.78, 0.78], "adsorbate C (which had bonds to 1 Co and 1 O)": [1.01, 0.46], "surface Ru (which had 1 O among its neighbours)": [0.24, 0.41], "adsorbate O (which had bonds to 1 C)": [-1.18, -1.11]}}, "dipole_of_the_free_adsorbate_debye": 0.54, "work_function_clean_and_covered_eV": [5.29, 5.37], "d_band_centre_of_the_clean_site_from_the_fermi_level_eV": {"Ru": -1.81}, "other_relaxed_structures": [{"binding": "Its Co is bonded to 3 Ru of the surface; its N is bonded to 3 Ru of the surface; 3 of its O are each bonded to 1 Ru of the surface; 2 of its C are each bonded to 3 Ru of the surface.", "closest_bonds": ["adsorbate Co (which had bonds to 3 C and 1 N) to surface Ru (which had 1 O among its neighbours), 2.54 Å", "adsorbate Co (which had bonds to 3 C and 1 N) to surface Ru (which had 1 O among its neighbours), 2.54 Å"], "energy_from_the_same_zero_eV": -3.34}, {"binding": "It is split into C2CoNO3 (bonded to the surface's Ru) and CO (bonded to the surface's Ru). Within the adsorbate 1 Co–C bond opened.", "energy_from_the_same_zero_eV": -3.29}], "structure": {"about": "In Å, from the slab's nearest atom, with z along the outward normal.", "cell_ang": [[10.788, 0.0, 0.0], [-5.394, 9.343, 0.0], [0.0, 0.0, 28.0]], "adsorbate": ["Co -2.73 1.58 2.32", "C -2.73 3.31 1.64", "O -2.73 4.44 2.16", "C -1.22 0.71 1.64", "O -0.25 0.15 2.16", "C -4.23 0.70 1.64", "O -5.21 0.15 2.16", "N -2.73 1.58 3.94", "O -2.72 1.58 5.09"], "nearest_atoms_of_the_slab": ["Ru 0.00 0.00 0.00", "Ru -2.73 0.01 0.25", "Ru -1.37 2.36 0.24", "Ru -5.46 0.00 0.00", "Ru -2.73 4.73 0.00", "Ru -4.09 2.36 0.24", "O -2.73 -1.76 1.27", "O 0.17 3.24 1.27", "O -5.62 3.25 1.27", "Ru 1.41 2.33 0.06", "Ru -1.31 -2.39 0.06", "Ru -5.45 4.79 0.06", "Ru -6.87 2.33 0.06", "Ru -4.15 -2.39 0.06", "Ru -0.01 4.79 0.06", "O -8.12 -1.54 1.19", "Ru -6.69 -2.36 0.06", "Ru 2.66 0.11 0.06", "Ru 1.24 -2.36 0.06", "Ru -1.43 0.82 -2.01", "Ru -4.03 0.82 -2.01", "Ru -2.72 3.09 -2.01"]}}, "as_the_other_functionals_relaxed_it": {"rev-vdW-DF2": {"lattice_longer_by_percent": 0.5, "bond_from_its_Co_to_Ru_ang": 2.62}, "vdW-DF2": {"lattice_longer_by_percent": 3.6, "bond_from_its_Co_to_Ru_ang": 2.72}}, "orbital_levels_from_the_vacuum_eV": {"about": "An empty level within 1.2 eV of the vacuum is left out.", "r²SCAN+rVV10": {"free_adsorbate": {"highest_filled": -6.6, "lowest_empty": -3.25}}}, "runs_below": "They are those on the slab with its adsorbate, and any that ran out of memory. The references' had like inputs, and are left out with their warnings. The first steps were stopped after six on purpose, which the DFT code can call a failure.", "run_times": ["relaxations with a learned potential, and not DFT (77 atoms): 36 s on one shared H100.", "search for poses with the learned potential PET-MAD-S 1.6.0 and D3 (77 atoms): 990 s on 16 vCPUs (AMD EPYC).", "r²SCAN+rVV10 first steps from several poses in the DFT code, 3 runs (77 atoms): 519 to 1,270 s each on 8 vCPUs (Intel Xeon).", "r²SCAN+rVV10 relaxation (77 atoms): 1,118 s on 8 vCPUs (AMD EPYC).", "r²SCAN+rVV10 single point (77 atoms): 1,637 s on 16 vCPUs (Intel Xeon).", "r²SCAN+rVV10 single point, 2 runs (77 atoms): 498 to 793 s each on 8 vCPUs (AMD EPYC, Intel Xeon).", "rev-vdW-DF2 relaxation (77 atoms): 160 s on 8 vCPUs (AMD EPYC).", "rev-vdW-DF2 single point (77 atoms): 347 s on 8 vCPUs (Intel Xeon).", "vdW-DF2 relaxation (77 atoms): 245 s on 8 vCPUs (Intel Xeon).", "vdW-DF2 single point (77 atoms): 149 s on 8 vCPUs (Intel Xeon)."]}